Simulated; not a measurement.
{"formula": "Rb3BiPu2Se6", "space_group": "C2/m", "property": "orbital make-up of the electronic states", "method": {"name": "r²SCAN+rVV10, with Löwdin's projections of the states", "program": "our DFT code", "known_error": "In our tests on 61 crystals, our DFT code and VASP agreed within 0.05 eV on a centre and 1 point on a share nine times in ten, but another choice of orbitals often changes a share by 10 to 60% of itself, and typically moves a centre by 0.1 eV, or by 0.3 for an early metal's d and 0.7 for a metal's p."}, "notes": ["Our DFT code projects the states on free atoms' orbitals, made orthogonal by Löwdin's method, and our own script averages over energy, so counts and shares are approximate.", "A shell's centre is the mean energy of the middle 80% of its filled states, over all its element's atoms, and its marks are the means around their 10% and 90% points. Its count includes its share of the bonds, so a formally empty shell has one too.", "Energies are from the valence-band top, and states are counted down to −12 eV, or −17 for Rb 4p, Bi 6s, Bi 6p, Pu 6d and Se 4p. A shell may have gaps between its marks, so its centre is a mean and needn't be a level. Weight in a distant band can pull a mark far out, and the centre too.", "In reality the 5f states of Pu are much changed by spin–orbit coupling and by correlation, which are left out, so their figures are only a rough guide.", "The shares of the highest filled and the lowest empty state are means over any states that are degenerate with them. Those within 0.3 eV can differ, since a flatter band nearby can outweigh that state.", "The rest of the states lies in shells that aren't named, such as most elements' outer s, or in no orbital, as between the atoms. Most metals' empty p shells aren't projected on, so their neighbours' counts and shares take in part of that weight.", "The d shell of Pu is wide enough to take in part of the neighbours' states, so its weight in the filled states can be too high.", "These states are calculated without spin–orbit coupling, which would split Bi 6p, Rb 4p and Se 4p.", "The remaining notes are on the crystal's structure and ground state.", "A partly filled 5f shell has several states in r²SCAN, and a calculation can end in one that is up to 0.1 eV per atom above the lowest, with another gap and another ranking of the magnetic orders.", "r²SCAN puts the filled 5f levels of plutonium too high and the empty ones too low, so the real gap may be much wider than r²SCAN's. The ground state leaves out spin–orbit coupling, which may narrow or close its gap.", "r²SCAN+rVV10 can choose the wrong magnetic order, or give one to a crystal that really has none."], "caution": "The crystal's structure or ground state is in some doubt; see the notes after the results.", "values": {"filled_shells": {"Rb 4p": {"electrons_per_atom": 6.0, "centre_eV": -11.34, "lower_mark_eV": -11.7, "upper_mark_eV": -11.2}, "Bi 6s": {"electrons_per_atom": 2.0, "centre_eV": -10.48, "lower_mark_eV": -13.4, "upper_mark_eV": -3.7}, "Bi 6p": {"electrons_per_atom": 2.2, "centre_eV": null, "lower_mark_eV": null, "upper_mark_eV": -3.0}, "Pu 6d": {"electrons_per_atom": 2.0, "centre_eV": null, "lower_mark_eV": null, "upper_mark_eV": -1.8}, "Pu 5f": {"electrons_per_atom": 5.3, "centre_eV": -0.59, "lower_mark_eV": -1.8, "upper_mark_eV": 0.0}, "Se 4p": {"electrons_per_atom": 4.7, "centre_eV": -2.31, "lower_mark_eV": -3.8, "upper_mark_eV": -1.4}}, "shares_within_0.3_eV_of_the_valence_band_top_percent": {"Pu 5f": 90, "Se 4p": 8, "Pu 6d": 1, "the rest": 1}, "shares_within_0.3_eV_of_the_conduction_band_bottom_percent": {"Pu 5f": 88, "Se 4p": 7, "Pu 6d": 2, "Bi 6p": 1, "the rest": 2}, "shares_of_the_highest_filled_state_percent": {"Pu 5f": 99, "Se 4p": 1}, "shares_of_the_lowest_empty_state_percent": {"Pu 5f": 93, "Se 4p": 3, "Pu 6d": 1, "Bi 6p": 1, "the rest": 1}}, "structure": {"cell": {"a": 7.481, "b": 12.956, "c": 8.243, "beta": 107.53}, "sites": [["Rb", "2a", 0, 0, 0], ["Rb", "4g", 0, 0.3349, 0], ["Bi", "2d", 0, 0.5, 0.5], ["Pu", "4h", 0, 0.1668, 0.5], ["Se", "4i", 0.2312, 0, 0.701], ["Se", "8j", 0.2351, 0.3325, 0.7015]], "relaxed_in": "r²SCAN+rVV10", "starting_structure": "a calculated one from the Alexandria database"}, "ground_state": {"method": "r²SCAN+rVV10", "program": "our DFT code", "energy_above_hull_meV_per_atom": 0, "magnetic_order": "antiferromagnetic"}, "notes_on_the_results": {"notes": ["Part of Bi 6p lies far down, among the s bands, which pull its lower mark down to −9.9 eV, and can pull its centre too, which comes out at −4.12 eV, so neither is given as a value.", "Part of Pu 6d lies far down, among the s bands, which pull its lower mark down to −12.7 eV, and can pull its centre too, which comes out at −4.45 eV, so neither is given as a value.", "The highest energy at which Rb 4p holds most of the states is −10.98 eV, and the next band begins 0.55 eV above that.", "The remaining notes are on the crystal's structure and ground state.", "The ground state's moments on plutonium are the spins alone, without the orbital moments that spin–orbit coupling brings. The real moments on plutonium, and their order, may be quite different, or they may vanish.", "In its magnetic order, a distortion shifts atoms by up to 0.02 Å, which is averaged out in the structure that is given."]}, "run_times": {"this_property": ["Our DFT code, r²SCAN+rVV10 single point with density of states (48 atoms, 3×3×3 k-mesh, 144-point k-mesh for the density of states, spin-polarised): 86 min on 16 vCPUs (Intel Xeon)."]}}